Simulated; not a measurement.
{"what": "Decomposition of ScBr3 in the gas", "formula": "ScBr3", "about": "The first step by which one uncharged molecule falls into two, in the gas, which competes with atomic layer deposition. Routes of several steps, chains of radicals, reactions between molecules and those on surfaces weren't searched, and any of them can be far faster. The molecule is a precursor, a co-reactant or a possible by-product of a cycle that deposits a conductor, and may never have been made. Formulas show which atoms are joined, and no multiple bonds.", "method": {"program": "The DFT code, in Gaussian basis sets, with all electrons and scalar relativity (X2C), but for the values that are marked as in plane waves.", "search": "The learned potential OrbMol-v2 searched each species' shapes, conformers and spins. It also ranked the breaking of every bond outside a ring, and the usual eliminations, in which an atom or group moves through a ring of up to six to another that then leaves. It sought the saddles of up to six with low products. DFT followed the loss of each ligand from a metal, and what the potential found likeliest of the rest. Retro-ene steps, those that break two bonds of a ring, and most within one alkyl group weren't searched.", "structures": "The lowest few forms of each low spin, and the saddles, were relaxed in PBE0-D3(BJ), which also gave the harmonic vibrations. That used x2c-TZVPPall on C and H, and the energies' basis on other atoms.", "energies": "Single points on those structures, each with a search for lower electronic states, in x2c-TZVPPall (quadruple zeta from K on) with added diffuse functions, and with no counterpoise correction. Open shells are unrestricted, and so is a singlet where that lowers it. Each species has the spin that is lowest in ωB97M-V, which is the main method, and a saddle has the molecule's. ωB97M(2) is a double hybrid, which can fail badly for a partly filled d shell.", "CCSD(T)": "On restricted Hartree–Fock orbitals, in x2c-TZVPPall, plus MP2's change on going to x2c-QZVPPall with added diffuse functions. Hf to Hg instead have cc-pwCVTZ-PP and cc-pwCVQZ-PP, with core potentials. The valence is correlated, with any shells just under it. It isn't extrapolated to a complete basis.", "plane_waves": "Four functionals that are used on metals' surfaces are shown for comparison, and enter no rate. They are PAW single points on the same structures and spins, with 10 Å or more between periodic images, and cutoffs centred on 510 or 570 eV. RPBE has no dispersion, and optB88-vdW is close kin to rev-vdW-DF2, so their agreement shows little.", "thermal_terms": "An ideal gas of rigid rotors with unscaled harmonic vibrations, in one conformer. The entropy of modes under about 100 cm⁻¹ is damped by Grimme's formula. All the methods share these terms, and the spin–orbit shift.", "charges_and_bond_orders": "Intrinsic charges come from the DFT code's own form of intrinsic atomic orbitals, and bond orders are Wiberg–Mayer indices in similar orbitals.", "rates": "A channel with a saddle has transition-state theory's rate, with no tunnelling. One without is a rough ceiling, as no path was calculated: the equilibrium constant, times the rate at which its products would rejoin at every collision of hard spheres 5 Å across. That ceiling and kT/h cap every channel. A barrier to rejoining, a change of spin or the need to line up can make the real rate lower by powers of ten. Each is then slowed to 100 Pa of N2 by Lindemann and Hinshelwood's formula, with strong collisions and harmonic states. They're forward rates alone, and an error of 10 kJ/mol changes one 8-fold at 300 °C. The shared entropies' error can be tenfold too, and isn't in the spread."}, "check_against_measurements": "On 30 measured transition metals' bond enthalpies (nearly all to F, Cl or methyl, and none of them to Zr or Hf), ωB97M-V is off by a mean of 18 kJ/mol (4.8%), and passes the marks that were set beforehand. On 19 measured enthalpies of splitting dimers (halides of Li, Na, K, Al, Ga, In, Sn and Fe, and Al2Me6), ωB97M-V is off by a mean of 5 kJ/mol (3.1%), and passes the marks that were set beforehand. Its cases on iron's chlorides hadn't all given a value. Those had too few cases like this molecule's fastest channel to check it. Against 5 measured rates of silanes' and aluminium alkyls' eliminations at high pressure, the rates were off by a mean factor of 18.1 in ωB97M-V, 19.8 in PBE0-D3(BJ) and 86.0 in r²SCAN-D4. As free-energy barriers, in ωB97M-V, 8 differences between them of over 0.2 eV (0.68 on average) were 29% off, and 100% had the right sign. So ωB97M-V missed our pass mark (tenfold, with differences under 50% off and 85% right in sign). No transition metal's rate was checked, nor the slowing at low pressure.", "searched": {"starts_of_the_molecule": 20, "channels_ranked_by_the_learned_potential": 2, "saddles_sought": 0, "saddles_that_it_found": 0}, "doubts": ["Some of these results are doubtful; see the notes after them."], "channels": [{"reaction": "ScBr3 → ScBr2 + Br", "how": "a ligand leaves the metal", "products_less_the_molecule": {"enthalpy_at_298_K_kJ_per_mol": {"ωB97M-V": 407.7, "PBE0-D3(BJ)": 422.6, "r²SCAN-D4": 435.8, "ωB97M(2)": 426.7, "CCSD(T)": 456.8}, "agreement": "They agree on its sign, and span 49 kJ/mol, or 12% of ωB97M-V's.", "the_same_in_plane_waves": {"rev-vdW-DF2": 428.1, "r²SCAN+rVV10": 436.2, "optB88-vdW": 426.8, "RPBE": 408.2}, "spin–orbit_shift_within_those_kJ_per_mol (only degenerate radicals' and atoms' first-order lowering)": -15.4, "PBE0-D3(BJ)_entropy_at_298_K_and_1_bar_J_per_mol_K": 138}, "ceiling_on_the_forward_rate_at_300_°C": {"log10_per_s_in_100_Pa_of_N2": {"ωB97M-V": -23.2, "PBE0-D3(BJ)": -24.5, "r²SCAN-D4": -25.6, "ωB97M(2)": -24.8, "CCSD(T)": -27.4}, "in_ωB97M-V": {"at_high_pressure": {"log10_per_s": -20.1, "Arrhenius_energy_kJ_per_mol": 409, "log10_of_the_prefactor_per_s": 17.2}, "log10_of_the_share_of_10_Pa_of_this_reactant_that_this_step_alone_would_split_at_equilibrium": -12.9}}}], "oligomers": {"Sc2Br6 → 2 ScBr3": {"enthalpy_at_298_K_kJ_per_mol": {"ωB97M-V": 189.0, "PBE0-D3(BJ)": 191.2, "r²SCAN-D4": 186.5, "ωB97M(2)": 200.7, "CCSD(T)": 209.0}, "agreement": "They agree on its sign, and span 23 kJ/mol, or 12% of ωB97M-V's.", "the_same_in_plane_waves": {"rev-vdW-DF2": 180.5, "r²SCAN+rVV10": 194.0, "optB88-vdW": 186.5, "RPBE": 136.6}, "PBE0-D3(BJ)_entropy_at_298_K_and_1_bar_J_per_mol_K": 179}, "log10_of_the_share_of_formula_units_that_are_single_in_10_Pa": {"100 °C": {"ωB97M-V": -6.8, "PBE0-D3(BJ)": -6.9, "r²SCAN-D4": -6.6, "ωB97M(2)": -7.6, "CCSD(T)": -8.2}, "200 °C": {"ωB97M-V": -3.9, "PBE0-D3(BJ)": -4.0, "r²SCAN-D4": -3.8, "ωB97M(2)": -4.6, "CCSD(T)": -5.0}, "300 °C": {"ωB97M-V": -2.1, "PBE0-D3(BJ)": -2.2, "r²SCAN-D4": -2.0, "ωB97M(2)": -2.6, "CCSD(T)": -3.0}, "400 °C": {"ωB97M-V": -0.8, "PBE0-D3(BJ)": -0.8, "r²SCAN-D4": -0.7, "ωB97M(2)": -1.2, "CCSD(T)": -1.5}}}, "these_channels_together": {"conditions": "10 Pa of the vapour in 100 Pa of N2. In ωB97M-V at 300 °C the fastest is ScBr3 → ScBr2 + Br, which has only a ceiling. The vapour is then mostly oligomers, whose own channels weren't calculated, so this is only the route through the few single molecules, and not the vapour's rate.", "fastest_of_them_at_300_°C": "the same in every method", "log10_of_the_ceiling_on_the_forward_rate_by_way_of_single_molecules_per_s": {"100 °C": {"ωB97M-V": -49.1, "PBE0-D3(BJ)": -51.3, "r²SCAN-D4": -52.7, "ωB97M(2)": -52.5, "CCSD(T)": -57.1}, "200 °C": {"ωB97M-V": -34.6, "PBE0-D3(BJ)": -36.3, "r²SCAN-D4": -37.4, "ωB97M(2)": -37.2, "CCSD(T)": -40.9}, "300 °C": {"ωB97M-V": -25.2, "PBE0-D3(BJ)": -26.6, "r²SCAN-D4": -27.5, "ωB97M(2)": -27.4, "CCSD(T)": -30.4}, "400 °C": {"ωB97M-V": -18.7, "PBE0-D3(BJ)": -19.9, "r²SCAN-D4": -20.7, "ωB97M(2)": -20.5, "CCSD(T)": -23.1}}, "spread_across_methods_in_powers_of_ten": {"100 °C": 8.0, "200 °C": 6.3, "300 °C": 5.1, "400 °C": 4.3}, "°C_at_which_the_ceiling_on_the_forward_rate_by_way_of_single_molecules_reaches_0.01_per_s": {"ωB97M-V": "over 800", "PBE0-D3(BJ)": "over 800", "r²SCAN-D4": "over 800", "ωB97M(2)": "over 800", "CCSD(T)": "over 800"}, "°C_at_which_ScBr3 → ScBr2 + Br_alone_would_split_1%_of_10_Pa_of_its_reactant_at_equilibrium": {"ωB97M-V": "over 800", "PBE0-D3(BJ)": "over 800", "r²SCAN-D4": "over 800", "ωB97M(2)": "over 800", "CCSD(T)": "over 800"}}, "species": [{"species": "ScBr3", "spin_in_ωB97M-V": "singlet", "in_PBE0-D3(BJ)": {"ligands": [{"ligand": "Br", "count": 3, "distances_Å": {"Sc–Br": [2.417]}, "summed_bond_order": 0.98, "intrinsic_charge_e": -0.41}], "centre's_charge_e": {"intrinsic": 1.23, "Bader": 1.93}, "dipole_moment_D": 0.01, "highest_filled_level_eV": -8.53, "orbital_gap_eV": 5.31, "zero_point_energy_kJ_per_mol": 7.0, "entropy_at_298_K_J_per_mol_K": 358, "atoms_Å": "Sc 0.000 0.000 0.000; Br -2.332 -0.061 -0.633; Br 1.233 -2.060 0.274; Br 1.104 2.119 0.363"}}, {"species": "Sc2Br6", "spin_in_ωB97M-V": "singlet", "in_PBE0-D3(BJ)": {"ligands": [{"ligand": "Br", "count": 4, "distances_Å": {"Sc–Br": [2.408]}, "summed_bond_order": 1.03, "intrinsic_charge_e": -0.38}, {"ligand": "Br, bridging", "count": 2, "distances_Å": {"Sc–Br": [2.612, 2.614]}, "summed_bond_order": 1.1, "intrinsic_charge_e": -0.35}], "distances_from_the_first_centre_to_the_others_Å": [3.661], "first_centre's_charge_e": {"intrinsic": 1.11, "Bader": 1.91}, "atoms_Å": "Sc 0.000 0.000 0.000; Br -2.130 -0.780 0.809; Br 0.982 -1.223 -1.827; Br -0.038 2.570 -0.478; Sc 1.657 2.909 1.481; Br 3.788 3.695 0.682; Br 0.664 4.127 3.305; Br 1.700 0.339 1.954"}}, {"species": "ScBr2", "spin_in_ωB97M-V": "doublet", "spins_relaxed_in_DFT": ["doublet"], "in_PBE0-D3(BJ)": {"ligands": [{"ligand": "Br", "count": 2, "distances_Å": {"Sc–Br": [2.44]}, "summed_bond_order": 0.89, "intrinsic_charge_e": -0.48}], "centre's_charge_e": {"intrinsic": 0.97, "Bader": 1.44}, "atoms_Å": "Sc 0.000 0.000 0.000; Br 1.726 1.383 1.032; Br -1.613 0.014 -1.831"}}, {"species": "Br", "spin_in_ωB97M-V": "doublet"}], "relaxed_again_in_plane_waves": {"method": "From the same search, relaxed in rev-vdW-DF2 with the spin held, and with vibrations by finite differences. Its entropy is harmonic, at 1 bar, with softer modes raised to 50 cm⁻¹.", "species": [{"species": "ScBr3", "in_rev-vdW-DF2": {"spin": "singlet", "entropy_at_298_K_J_per_mol_K": 373, "wavenumbers_cm⁻¹_(imaginary_as_negative)": "42 57 58 205 374 375"}}, {"species": "Sc2Br6", "in_rev-vdW-DF2": {"spin": "singlet", "entropy_at_298_K_J_per_mol_K": 573, "wavenumbers_cm⁻¹_(imaginary_as_negative)": "8 26 41 43 44 45 59 60 66 98 171 178 195 262 313 342 366 370"}}]}, "notes_on_the_results": {"doubts": ["These are the rates of the route through single ScBr3 alone, and neither the vapour's rate nor a ceiling on it: at 300 °C it's mostly oligomers, which may decompose far faster by themselves.", "The splitting of Sc2Br6 isn't counted as decomposition. In ωB97M-V, under 0.1% of the formula units in 10 Pa are single ScBr3 at 100 °C, and 17.3% at 400 °C. The total lacks their reactions with each other, and the oligomers' own channels.", "ωB97M-V's energy of ScBr3 → ScBr2 + Br is 49 kJ/mol below CCSD(T)'s 474 (both electronic), so the main value is unsure.", "The DFT code warned of ScBr2 in CCSD(T) (reference not lowest), so that method's value is less sure."]}, "run_times": ["search over shapes, conformers and spins, with the learned potential OrbMol-v2, 3 runs (3 to 8 atoms): 12 to 28 s each on 4 vCPUs (AMD EPYC, Intel Xeon).", "rev-vdW-DF2 relaxations and vibrations in plane waves, in the DFT code, 2 runs (4 to 8 atoms): 254 to 1,048 s each on 8 vCPUs (AMD EPYC).", "single points in four functionals in plane waves, in the DFT code, 6 runs (1 to 8 atoms): 66 to 257 s each on 8 vCPUs (AMD EPYC).", "PBE0-D3(BJ) relaxations and vibrations, in the DFT code, 3 runs (1 to 4 atoms): 6 to 540 s each on 4 vCPUs (AMD EPYC).", "single points in four functionals, with PBE0's charges and bond orders, in the DFT code, 3 runs (1 to 4 atoms): 5 to 171 s each on 4 vCPUs (AMD EPYC).", "survey of the ways to fall apart, with the learned potential OrbMol-v2 (4 atoms): 24 s on 4 vCPUs (AMD EPYC).", "CCSD(T) in a triple-zeta basis, and MP2 in a quadruple-zeta one, in the DFT code (4 atoms): 22 s on 16 vCPUs (AMD EPYC).", "PBE0-D3(BJ) relaxations and vibrations, in the DFT code (8 atoms): 1,244 s on 8 vCPUs (AMD EPYC).", "single points in four functionals, with PBE0's charges and bond orders, in the DFT code (8 atoms): 176 s on 8 vCPUs (AMD EPYC).", "CCSD(T) in a triple-zeta basis, and MP2 in a quadruple-zeta one, in the DFT code (8 atoms): 29 s on one H200.", "CCSD(T) in a triple-zeta basis, and MP2 in a quadruple-zeta one, in the DFT code, 2 runs (3 atoms): 69 to 113 s each on 8 vCPUs (AMD EPYC).", "CCSD(T) in a triple-zeta basis, and MP2 in a quadruple-zeta one, in the DFT code (1 atoms): 4 s on 4 vCPUs (AMD EPYC)."]}